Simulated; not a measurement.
{"material": "amorphous Ga₀.₉Si₀.₁O₁.₅₅ on 4H-SiC", "family": "amorphous insulators on GaN and silicon carbide", "design": {"channel": "4H-SiC", "host": "Ga", "guest": "Si", "share": 0.1, "nitrogen": 0}, "what": "one periodic stack of amorphous Ga₀.₉Si₀.₁O₁.₅₅ and 4H-SiC(0001), with two interfaces", "formula": "Ga40C120H24O80Si124", "method": "Quenched from the melt with the learned potential PET-MAD, and partly relaxed in r²SCAN with the channel's inner planes held. The barriers use this stack's line-up, HSE06 edges for the channel, and dielectric-dependent PBE0 edges for the vibrating glass. The channel is two mirrored halves, whose backs are capped with hydrogen and face each other across a gap.", "check_against_measurements": {"summary": "Barriers for holes were compared with 18 photoemission values from three groups, mostly of simple oxides on GaN. A change of insulator within one group's values was 0.63 eV off, against 1.03 eV for predicting no change, but among the metal oxides alone it was hardly better than predicting no change. Barriers for electrons failed the same check (1.6 eV off, no better than no change), and oxynitrides, the interface's own dipole and the other properties are unchecked.", "properties": {"barrier for holes": {"bar": "missed, with an error in a change of 0.63 eV, where 0.5 was allowed and predicting no change gives 1.03", "least_change_taken_as_resolved": "0.65 eV"}}, "failed": {"barrier for electrons": "an error in a change of 1.63 eV, against a bar of 0.50 and 1.60 for predicting no change"}}, "known_limit": "Against 12 measured cases on GaN and SiC, ten of this method's conduction edges were within about 0.8 eV, as often high as low. MgO's was about 3 eV too low, and that of an oxide of Al and Ti 1.5 eV too high. So a change in the barrier for electrons between insulators was no better than predicting none.", "caveats": ["By our own rule, a cell is partly crystallised if its cations' strongest Bragg peak is over half a perfect crystal's. Glassy ones have 0.15 to 0.4 of it, and some lie between.", "The hybrid's gaps of these glasses can miss those of real films by about 2 eV either way. Silica's is 9.9 eV against a measured 8.9 (Afanas'ev and Stesmans, 2000), and MgO's barriers on GaN are 2.3 eV for holes and 0.1 for electrons, against a measured 1.2 and 2.8 (Supardan and colleagues, 2019)."], "quench_ps": 14.1, "partly_crystallised": false, "strongest_bragg_peak_of_the_cations": 0.258, "barriers_ev": {"electrons": -0.839, "holes": 2.865}, "r2scan_gap_at_one_k_point_ev": 1.789, "largest_force_left_ev_angstrom": 0.08, "structure_from_learned_potential": {"lattice_angstrom": [[9.228, 5.328, 0.0], [-9.228, 5.328, 0.0], [0.0, 0.0, 44.873]], "sites_fractional": [["Si", 0.9995, 0.5015, 0.6115], ["Si", 0.1639, 0.8362, 0.6139], ["Si", 0.007, 0.01, 0.6104], ["Si", 0.1698, 0.3392, 0.6094], ["Si", 0.3399, 0.6735, 0.6132], ["Si", 0.3314, 0.1708, 0.6104], ["Si", 0.5041, 0.5022, 0.6112], ["Si", 0.6714, 0.8364, 0.6094], ["Si", 0.504, 0.9995, 0.6118], ["Si", 0.6637, 0.3326, 0.61], ["Si", 0.8335, 0.67, 0.6104], ["Si", 0.8358, 0.1692, 0.6112], ["C", 0.1688, 0.6702, 0.599], ["C", 0.3348, 0.0018, 0.599], ["C", 0.1693, 0.1718, 0.5951], ["C", 0.3377, 0.5059, 0.5975], ["C", 0.5034, 0.8359, 0.5965], ["C", 0.499, 0.3344, 0.5963], ["C", 0.6675, 0.6684, 0.596], ["C", 0.8377, 0.0041, 0.5967], ["C", 0.6683, 0.1676, 0.5969], ["C", 0.8329, 0.5011, 0.5971], ["C", 0.0016, 0.8385, 0.5973], ["C", 0.0009, 0.3363, 0.5968], ["Si", 0.1671, 0.6675, 0.5559], ["Si", 0.3335, 0.0, 0.5557], ["Si", 0.1671, 0.1673, 0.5539], ["Si", 0.3344, 0.5016, 0.5552], ["Si", 0.5002, 0.8335, 0.5548], ["Si", 0.4995, 0.3334, 0.5545], ["Si", 0.6664, 0.6667, 0.5544], ["Si", 0.8342, 0.0007, 0.5546], ["Si", 0.6667, 0.1664, 0.5548], ["Si", 0.8333, 0.5001, 0.5549], ["Si", 0.0005, 0.8344, 0.5551], ["Si", 0.9999, 0.3339, 0.5547], ["C", 0.1667, 0.5, 0.5407], ["C", 0.3333, 0.8333, 0.5407], ["C", 0.1667, 1.0, 0.5407], ["C", 0.3333, 0.3333, 0.5407], ["C", 0.5, 0.6667, 0.5407], ["C", 0.5, 0.1667, 0.5407], ["C", 0.6667, 0.5, 0.5407], ["C", 0.8333, 0.8333, 0.5407], ["C", 0.6667, 1.0, 0.5407], ["C", 0.8333, 0.3333, 0.5407], ["C", 0.0, 0.6667, 0.5407], ["C", 0.0, 0.1667, 0.5407], ["Si", 0.1667, 0.5, 0.4985], ["Si", 0.3333, 0.8333, 0.4985], ["Si", 0.1667, 1.0, 0.4985], ["Si", 0.3333, 0.3333, 0.4985], ["Si", 0.5, 0.6667, 0.4985], ["Si", 0.5, 0.1667, 0.4985], ["Si", 0.6667, 0.5, 0.4985], ["Si", 0.8333, 0.8333, 0.4985], ["Si", 0.6667, 1.0, 0.4985], ["Si", 0.8333, 0.3333, 0.4985], ["Si", 0.0, 0.6667, 0.4985], ["Si", 0.0, 0.1667, 0.4985], ["C", 0.1667, 0.6667, 0.4844], ["C", 0.3333, 0.0, 0.4844], ["C", 0.1667, 0.1667, 0.4844], ["C", 0.3333, 0.5, 0.4844], ["C", 0.5, 0.8333, 0.4844], ["C", 0.5, 0.3333, 0.4844], ["C", 0.6667, 0.6667, 0.4844], ["C", 0.8333, 0.0, 0.4844], ["C", 0.6667, 0.1667, 0.4844], ["C", 0.8333, 0.5, 0.4844], ["C", 0.0, 0.8333, 0.4844], ["C", 0.0, 0.3333, 0.4844], ["Si", 0.1667, 0.6667, 0.4424], ["Si", 0.3333, 0.0, 0.4424], ["Si", 0.1667, 0.1667, 0.4424], ["Si", 0.3333, 0.5, 0.4424], ["Si", 0.5, 0.8333, 0.4424], ["Si", 0.5, 0.3333, 0.4424], ["Si", 0.6667, 0.6667, 0.4424], ["Si", 0.8333, 0.0, 0.4424], ["Si", 0.6667, 0.1667, 0.4424], ["Si", 0.8333, 0.5, 0.4424], ["Si", 0.0, 0.8333, 0.4424], ["Si", 0.0, 0.3333, 0.4424], ["C", 1.0, 0.5, 0.4285], ["C", 0.1667, 0.8333, 0.4285], ["C", 0.0, 0.0, 0.4285], ["C", 0.1667, 0.3333, 0.4285], ["C", 0.3333, 0.6667, 0.4285], ["C", 0.3333, 0.1667, 0.4285], ["C", 0.5, 0.5, 0.4285], ["C", 0.6667, 0.8333, 0.4285], ["C", 0.5, 1.0, 0.4285], ["C", 0.6667, 0.3333, 0.4285], ["C", 0.8333, 0.6667, 0.4285], ["C", 0.8333, 0.1667, 0.4285], ["Si", 1.0, 0.5, 0.3863], ["Si", 0.1667, 0.8333, 0.3863], ["Si", 0.0, 0.0, 0.3863], ["Si", 0.1667, 0.3333, 0.3863], ["Si", 0.3333, 0.6667, 0.3863], ["Si", 0.3333, 0.1667, 0.3863], ["Si", 0.5, 0.5, 0.3863], ["Si", 0.6667, 0.8333, 0.3863], ["Si", 0.5, 1.0, 0.3863], ["Si", 0.6667, 0.3333, 0.3863], ["Si", 0.8333, 0.6667, 0.3863], ["Si", 0.8333, 0.1667, 0.3863], ["C", 0.1667, 0.6667, 0.3722], ["C", 0.3333, 0.0, 0.3722], ["C", 0.1667, 0.1667, 0.3722], ["C", 0.3333, 0.5, 0.3722], ["C", 0.5, 0.8333, 0.3722], ["C", 0.5, 0.3333, 0.3722], ["C", 0.6667, 0.6667, 0.3722], ["C", 0.8333, 0.0, 0.3722], ["C", 0.6667, 0.1667, 0.3722], ["C", 0.8333, 0.5, 0.3722], ["C", 0.0, 0.8333, 0.3722], ["C", 0.0, 0.3333, 0.3722], ["H", 0.1667, 0.6667, 0.3484], ["H", 0.3333, 0.0, 0.3484], ["H", 0.1667, 0.1667, 0.3484], ["H", 0.3333, 0.5, 0.3484], ["H", 0.5, 0.8333, 0.3484], ["H", 0.5, 0.3333, 0.3484], ["H", 0.6667, 0.6667, 0.3484], ["H", 0.8333, 0.0, 0.3484], ["H", 0.6667, 0.1667, 0.3484], ["H", 0.8333, 0.5, 0.3484], ["H", 0.0, 0.8333, 0.3484], ["H", 0.0, 0.3333, 0.3484], ["Si", 0.0002, 0.5012, 0.9992], ["Si", 0.1672, 0.8399, 0.9983], ["Si", 0.9989, 0.0054, 0.0006], ["Si", 0.1654, 0.3375, 0.9997], ["Si", 0.3358, 0.6704, 0.9984], ["Si", 0.3346, 0.1723, 0.0004], ["Si", 0.5006, 0.5033, 0.001], ["Si", 0.6702, 0.8333, 0.9999], ["Si", 0.5026, 0.0021, 0.0], ["Si", 0.6663, 0.3325, 0.9998], ["Si", 0.832, 0.6654, 0.9993], ["Si", 0.832, 0.1685, 0.0008], ["C", 0.1679, 0.6712, 0.0122], ["C", 0.3345, 0.0039, 0.0135], ["C", 0.167, 0.1704, 0.0141], ["C", 0.3329, 0.5029, 0.0137], ["C", 0.502, 0.8344, 0.0134], ["C", 0.5012, 0.3359, 0.0137], ["C", 0.6676, 0.667, 0.0145], ["C", 0.8332, 0.002, 0.0144], ["C", 0.6662, 0.1685, 0.0145], ["C", 0.8328, 0.4999, 0.0138], ["C", 0.9986, 0.836, 0.0129], ["C", 0.9997, 0.3357, 0.0143], ["Si", 0.1671, 0.6678, 0.0552], ["Si", 0.3333, 0.0004, 0.0557], ["Si", 0.1666, 0.1673, 0.0561], ["Si", 0.333, 0.5007, 0.0558], ["Si", 0.5001, 0.8332, 0.0557], ["Si", 0.5004, 0.3337, 0.0561], ["Si", 0.667, 0.6667, 0.0562], ["Si", 0.8333, 0.0002, 0.0563], ["Si", 0.6666, 0.1671, 0.0562], ["Si", 0.8332, 0.4998, 0.0558], ["Si", 0.9997, 0.8336, 0.0556], ["Si", 0.0001, 0.3339, 0.056], ["C", 0.1667, 0.5, 0.07], ["C", 0.3333, 0.8333, 0.07], ["C", 0.1667, 1.0, 0.07], ["C", 0.3333, 0.3333, 0.07], ["C", 0.5, 0.6667, 0.07], ["C", 0.5, 0.1667, 0.07], ["C", 0.6667, 0.5, 0.07], ["C", 0.8333, 0.8333, 0.07], ["C", 0.6667, 1.0, 0.07], ["C", 0.8333, 0.3333, 0.07], ["C", 0.0, 0.6667, 0.07], ["C", 0.0, 0.1667, 0.07], ["Si", 0.1667, 0.5, 0.1122], ["Si", 0.3333, 0.8333, 0.1122], ["Si", 0.1667, 1.0, 0.1122], ["Si", 0.3333, 0.3333, 0.1122], ["Si", 0.5, 0.6667, 0.1122], ["Si", 0.5, 0.1667, 0.1122], ["Si", 0.6667, 0.5, 0.1122], ["Si", 0.8333, 0.8333, 0.1122], ["Si", 0.6667, 1.0, 0.1122], ["Si", 0.8333, 0.3333, 0.1122], ["Si", 0.0, 0.6667, 0.1122], ["Si", 0.0, 0.1667, 0.1122], ["C", 0.1667, 0.6667, 0.1263], ["C", 0.3333, 0.0, 0.1263], ["C", 0.1667, 0.1667, 0.1263], ["C", 0.3333, 0.5, 0.1263], ["C", 0.5, 0.8333, 0.1263], ["C", 0.5, 0.3333, 0.1263], ["C", 0.6667, 0.6667, 0.1263], ["C", 0.8333, 0.0, 0.1263], ["C", 0.6667, 0.1667, 0.1263], ["C", 0.8333, 0.5, 0.1263], ["C", 0.0, 0.8333, 0.1263], ["C", 0.0, 0.3333, 0.1263], ["Si", 0.1667, 0.6667, 0.1683], ["Si", 0.3333, 0.0, 0.1683], ["Si", 0.1667, 0.1667, 0.1683], ["Si", 0.3333, 0.5, 0.1683], ["Si", 0.5, 0.8333, 0.1683], ["Si", 0.5, 0.3333, 0.1683], ["Si", 0.6667, 0.6667, 0.1683], ["Si", 0.8333, 0.0, 0.1683], ["Si", 0.6667, 0.1667, 0.1683], ["Si", 0.8333, 0.5, 0.1683], ["Si", 0.0, 0.8333, 0.1683], ["Si", 0.0, 0.3333, 0.1683], ["C", 1.0, 0.5, 0.1822], ["C", 0.1667, 0.8333, 0.1822], ["C", 0.0, 0.0, 0.1822], ["C", 0.1667, 0.3333, 0.1822], ["C", 0.3333, 0.6667, 0.1822], ["C", 0.3333, 0.1667, 0.1822], ["C", 0.5, 0.5, 0.1822], ["C", 0.6667, 0.8333, 0.1822], ["C", 0.5, 1.0, 0.1822], ["C", 0.6667, 0.3333, 0.1822], ["C", 0.8333, 0.6667, 0.1822], ["C", 0.8333, 0.1667, 0.1822], ["Si", 1.0, 0.5, 0.2244], ["Si", 0.1667, 0.8333, 0.2244], ["Si", 0.0, 0.0, 0.2244], ["Si", 0.1667, 0.3333, 0.2244], ["Si", 0.3333, 0.6667, 0.2244], ["Si", 0.3333, 0.1667, 0.2244], ["Si", 0.5, 0.5, 0.2244], ["Si", 0.6667, 0.8333, 0.2244], ["Si", 0.5, 1.0, 0.2244], ["Si", 0.6667, 0.3333, 0.2244], ["Si", 0.8333, 0.6667, 0.2244], ["Si", 0.8333, 0.1667, 0.2244], ["C", 0.1667, 0.6667, 0.2385], ["C", 0.3333, 0.0, 0.2385], ["C", 0.1667, 0.1667, 0.2385], ["C", 0.3333, 0.5, 0.2385], ["C", 0.5, 0.8333, 0.2385], ["C", 0.5, 0.3333, 0.2385], ["C", 0.6667, 0.6667, 0.2385], ["C", 0.8333, 0.0, 0.2385], ["C", 0.6667, 0.1667, 0.2385], ["C", 0.8333, 0.5, 0.2385], ["C", 0.0, 0.8333, 0.2385], ["C", 0.0, 0.3333, 0.2385], ["H", 0.1667, 0.6667, 0.2623], ["H", 0.3333, 0.0, 0.2623], ["H", 0.1667, 0.1667, 0.2623], ["H", 0.3333, 0.5, 0.2623], ["H", 0.5, 0.8333, 0.2623], ["H", 0.5, 0.3333, 0.2623], ["H", 0.6667, 0.6667, 0.2623], ["H", 0.8333, 0.0, 0.2623], ["H", 0.6667, 0.1667, 0.2623], ["H", 0.8333, 0.5, 0.2623], ["H", 0.0, 0.8333, 0.2623], ["H", 0.0, 0.3333, 0.2623], ["O", 0.9872, 0.9489, 0.8555], ["O", 0.9897, 0.4915, 0.6476], ["Ga", 0.3276, 0.2391, 0.7832], ["O", 0.0828, 0.7731, 0.8854], ["O", 0.4951, 0.6838, 0.7547], ["Ga", 0.1264, 0.9836, 0.7476], ["Ga", 0.9734, 0.1889, 0.7767], ["O", 0.2222, 0.6132, 0.909], ["O", 0.8704, 0.8542, 0.6897], ["O", 0.1785, 0.2679, 0.8605], ["Ga", 0.9288, 0.1264, 0.9392], ["O", 0.487, 0.957, 0.7355], ["O", 0.7299, 0.3385, 0.855], ["O", 0.0138, 0.2866, 0.9117], ["Ga", 0.3795, 0.0425, 0.7184], ["Ga", 0.404, 0.8056, 0.765], ["Ga", 0.7164, 0.4964, 0.8815], ["Ga", 0.0239, 0.819, 0.68], ["O", 0.8228, 0.1622, 0.9649], ["O", 0.3143, 0.1883, 0.6471], ["O", 0.0997, 0.5114, 0.7015], ["O", 0.6881, 0.8275, 0.9641], ["O", 0.2887, 0.3761, 0.8034], ["O", 0.7016, 0.1266, 0.906], ["O", 0.4258, 0.9576, 0.7949], ["O", 0.3909, 0.0843, 0.8535], ["Ga", 0.5679, 0.1247, 0.9327], ["O", 0.8705, 0.9926, 0.9076], ["Ga", 0.6266, 0.6773, 0.938], ["O", 0.2223, 0.7111, 0.7479], ["O", 0.7259, 0.5702, 0.7499], ["O", 0.6256, 0.4843, 0.6996], ["Ga", 0.494, 0.3337, 0.6732], ["O", 0.3354, 0.5516, 0.8534], ["Ga", 0.6692, 0.1729, 0.669], ["O", 0.0315, 0.0495, 0.6472], ["Si", 0.1092, 0.55, 0.737], ["O", 0.6647, 0.3279, 0.9623], ["O", 0.6831, 0.8381, 0.6463], ["Si", 0.9632, 0.4992, 0.6826], ["O", 0.1677, 0.4384, 0.7493], ["Ga", 0.6882, 0.0942, 0.7312], ["O", 0.5074, 0.1732, 0.6919], ["Ga", 0.5654, 0.5835, 0.731], ["Ga", 0.4602, 0.3586, 0.9349], ["Ga", 0.1615, 0.394, 0.833], ["O", 0.2164, 0.0663, 0.8066], ["O", 0.5241, 0.4081, 0.8629], ["O", 0.4014, 0.9438, 0.9116], ["O", 0.6945, 0.024, 0.6928], ["O", 0.028, 0.4596, 0.8565], ["Ga", 0.5374, 0.2674, 0.8416], ["O", 0.1723, 0.3353, 0.6456], ["O", 0.8226, 0.6485, 0.9628], ["Ga", 0.0191, 0.9486, 0.8106], ["Ga", 0.4284, 0.7405, 0.8374], ["O", 0.4838, 0.2208, 0.9131], ["O", 0.3396, 0.6653, 0.9619], ["O", 0.8994, 0.0301, 0.8045], ["O", 0.3313, 0.1028, 0.7533], ["Ga", 0.8638, 0.3003, 0.8861], ["O", 0.1551, 0.3343, 0.9634], ["O", 0.7204, 0.177, 0.8077], ["O", 0.2958, 0.7915, 0.8499], ["O", 0.8324, 0.6745, 0.6463], ["Ga", 0.0209, 0.1095, 0.8789], ["Ga", 0.8703, 0.3849, 0.8212], ["Ga", 0.6851, 0.9502, 0.8921], ["Ga", 0.2099, 0.3054, 0.7261], ["O", 0.8117, 0.3519, 0.6944], ["O", 0.5029, 0.5067, 0.9642], ["O", 0.151, 0.8428, 0.6496], ["O", 0.5073, 0.2715, 0.8012], ["O", 0.168, 0.8622, 0.9621], ["O", 0.3101, 0.3002, 0.692], ["Si", 0.9837, 0.7921, 0.8605], ["Ga", 0.3486, 0.5237, 0.7754], ["O", 0.6186, 0.8925, 0.8501], ["O", 0.3579, 0.678, 0.7995], ["O", 0.9908, 0.4968, 0.9629], ["O", 0.6348, 0.5319, 0.9166], ["O", 0.8295, 0.1631, 0.6478], ["Si", 0.1768, 0.2104, 0.6658], ["Ga", 0.8337, 0.4947, 0.9451], ["O", 0.3629, 0.6917, 0.649], ["O", 0.8522, 0.121, 0.7462], ["O", 0.1234, 0.1621, 0.7575], ["O", 0.8732, 0.1523, 0.8612], ["Ga", 0.2823, 0.9365, 0.8241], ["O", 0.5258, 0.4998, 0.6474], ["Ga", 0.6967, 0.6713, 0.6725], ["O", 0.9906, 0.8411, 0.7722], ["Ga", 0.8718, 0.0277, 0.6785], ["O", 0.1743, 0.0633, 0.9061], ["O", 0.0676, 0.8076, 0.8279], ["O", 0.0082, 0.0251, 0.963], ["Ga", 0.5616, 0.1507, 0.7827], ["O", 0.6405, 0.3113, 0.6463], ["O", 0.0112, 0.3364, 0.805], ["Ga", 0.7431, 0.4301, 0.726], ["Ga", 0.1649, 0.0166, 0.9454], ["O", 0.5084, 0.9996, 0.964], ["O", 0.1717, 0.9439, 0.7098], ["O", 0.8364, 0.4477, 0.9059], ["Ga", 0.3628, 0.4158, 0.8739], ["O", 0.3361, 0.4107, 0.9144], ["O", 0.3316, 0.1831, 0.9632], ["O", 0.5237, 0.993, 0.6485], ["O", 0.947, 0.5161, 0.7482], ["Ga", 0.8941, 0.633, 0.7728], ["Ga", 0.1479, 0.6469, 0.8738], ["Ga", 0.5274, 0.8204, 0.6701], ["O", 0.5519, 0.7773, 0.9122], ["Ga", 0.1841, 0.4427, 0.9293], ["O", 0.8567, 0.5325, 0.8066], ["Ga", 0.3323, 0.05, 0.8925], ["Ga", 0.7654, 0.0521, 0.8282], ["O", 0.8177, 0.6698, 0.8631], ["Ga", 0.3815, 0.7764, 0.9276], ["O", 0.5659, 0.6979, 0.6959], ["O", 0.9445, 0.6321, 0.6942], ["O", 0.0553, 0.1737, 0.694], ["O", 0.6558, 0.2422, 0.7471], ["O", 0.3961, 0.4031, 0.7489]]}, "structure_after_r2scan": {"lattice_angstrom": [[9.228, 5.328, 0.0], [-9.228, 5.328, 0.0], [0.0, 0.0, 44.873]], "sites_fractional": [["Si", 0.9977, 0.4961, 0.6115], ["Si", 0.1628, 0.8316, 0.6135], ["Si", 0.0051, 0.0043, 0.6095], ["Si", 0.1683, 0.3342, 0.6098], ["Si", 0.3391, 0.669, 0.6133], ["Si", 0.33, 0.1656, 0.6095], ["Si", 0.5031, 0.4972, 0.6112], ["Si", 0.6705, 0.8319, 0.6093], ["Si", 0.5024, 0.995, 0.6114], ["Si", 0.6612, 0.3271, 0.6101], ["Si", 0.8331, 0.6649, 0.6101], ["Si", 0.8343, 0.1643, 0.6112], ["C", 0.1674, 0.6656, 0.5993], ["C", 0.3335, 0.9975, 0.5987], ["C", 0.1676, 0.1677, 0.595], ["C", 0.3363, 0.5013, 0.598], ["C", 0.5024, 0.8316, 0.5965], ["C", 0.4979, 0.3304, 0.5961], ["C", 0.6668, 0.6643, 0.5962], ["C", 0.8361, 0.9999, 0.5967], ["C", 0.6674, 0.1639, 0.5969], ["C", 0.8314, 0.4964, 0.5972], ["C", 0.0003, 0.8338, 0.5971], ["C", 0.0, 0.3321, 0.5971], ["Si", 0.167, 0.6666, 0.5559], ["Si", 0.3333, 0.9991, 0.5555], ["Si", 0.1668, 0.1668, 0.5538], ["Si", 0.3342, 0.5008, 0.5553], ["Si", 0.5, 0.8327, 0.5547], ["Si", 0.4994, 0.3329, 0.5544], ["Si", 0.6662, 0.6659, 0.5544], ["Si", 0.8339, 0.0001, 0.5545], ["Si", 0.6669, 0.166, 0.5548], ["Si", 0.8329, 0.4991, 0.5549], ["Si", 0.0002, 0.8335, 0.5549], ["Si", 0.9997, 0.3331, 0.5548], ["C", 0.1667, 0.5, 0.5407], ["C", 0.3333, 0.8333, 0.5407], ["C", 0.1667, 1.0, 0.5407], ["C", 0.3333, 0.3333, 0.5407], ["C", 0.5, 0.6667, 0.5407], ["C", 0.5, 0.1667, 0.5407], ["C", 0.6667, 0.5, 0.5407], ["C", 0.8333, 0.8333, 0.5407], ["C", 0.6667, 1.0, 0.5407], ["C", 0.8333, 0.3333, 0.5407], ["C", 0.0, 0.6667, 0.5407], ["C", 0.0, 0.1667, 0.5407], ["Si", 0.1667, 0.5, 0.4985], ["Si", 0.3333, 0.8333, 0.4985], ["Si", 0.1667, 1.0, 0.4985], ["Si", 0.3333, 0.3333, 0.4985], ["Si", 0.5, 0.6667, 0.4985], ["Si", 0.5, 0.1667, 0.4985], ["Si", 0.6667, 0.5, 0.4985], ["Si", 0.8333, 0.8333, 0.4985], ["Si", 0.6667, 1.0, 0.4985], ["Si", 0.8333, 0.3333, 0.4985], ["Si", 0.0, 0.6667, 0.4985], ["Si", 0.0, 0.1667, 0.4985], ["C", 0.1667, 0.6667, 0.4844], ["C", 0.3333, 0.0, 0.4844], ["C", 0.1667, 0.1667, 0.4844], ["C", 0.3333, 0.5, 0.4844], ["C", 0.5, 0.8333, 0.4844], ["C", 0.5, 0.3333, 0.4844], ["C", 0.6667, 0.6667, 0.4844], ["C", 0.8333, 0.0, 0.4844], ["C", 0.6667, 0.1667, 0.4844], ["C", 0.8333, 0.5, 0.4844], ["C", 0.0, 0.8333, 0.4844], ["C", 0.0, 0.3333, 0.4844], ["Si", 0.1667, 0.6667, 0.4424], ["Si", 0.3333, 0.0, 0.4424], ["Si", 0.1667, 0.1667, 0.4424], ["Si", 0.3333, 0.5, 0.4424], ["Si", 0.5, 0.8333, 0.4424], ["Si", 0.5, 0.3333, 0.4424], ["Si", 0.6667, 0.6667, 0.4424], ["Si", 0.8333, 0.0, 0.4424], ["Si", 0.6667, 0.1667, 0.4424], ["Si", 0.8333, 0.5, 0.4424], ["Si", 0.0, 0.8333, 0.4424], ["Si", 0.0, 0.3333, 0.4424], ["C", 1.0, 0.5, 0.4285], ["C", 0.1667, 0.8333, 0.4285], ["C", 0.0, 0.0, 0.4285], ["C", 0.1667, 0.3333, 0.4285], ["C", 0.3333, 0.6667, 0.4285], ["C", 0.3333, 0.1667, 0.4285], ["C", 0.5, 0.5, 0.4285], ["C", 0.6667, 0.8333, 0.4285], ["C", 0.5, 1.0, 0.4285], ["C", 0.6667, 0.3333, 0.4285], ["C", 0.8333, 0.6667, 0.4285], ["C", 0.8333, 0.1667, 0.4285], ["Si", 1.0, 0.5, 0.3863], ["Si", 0.1667, 0.8333, 0.3863], ["Si", 0.0, 0.0, 0.3863], ["Si", 0.1667, 0.3333, 0.3863], ["Si", 0.3333, 0.6667, 0.3863], ["Si", 0.3333, 0.1667, 0.3863], ["Si", 0.5, 0.5, 0.3863], ["Si", 0.6667, 0.8333, 0.3863], ["Si", 0.5, 1.0, 0.3863], ["Si", 0.6667, 0.3333, 0.3863], ["Si", 0.8333, 0.6667, 0.3863], ["Si", 0.8333, 0.1667, 0.3863], ["C", 0.1667, 0.6667, 0.3722], ["C", 0.3333, 0.0, 0.3722], ["C", 0.1667, 0.1667, 0.3722], ["C", 0.3333, 0.5, 0.3722], ["C", 0.5, 0.8333, 0.3722], ["C", 0.5, 0.3333, 0.3722], ["C", 0.6667, 0.6667, 0.3722], ["C", 0.8333, 0.0, 0.3722], ["C", 0.6667, 0.1667, 0.3722], ["C", 0.8333, 0.5, 0.3722], ["C", 0.0, 0.8333, 0.3722], ["C", 0.0, 0.3333, 0.3722], ["H", 0.1667, 0.6667, 0.3484], ["H", 0.3333, 0.0, 0.3484], ["H", 0.1667, 0.1667, 0.3484], ["H", 0.3333, 0.5, 0.3484], ["H", 0.5, 0.8333, 0.3484], ["H", 0.5, 0.3333, 0.3484], ["H", 0.6667, 0.6667, 0.3484], ["H", 0.8333, 0.0, 0.3484], ["H", 0.6667, 0.1667, 0.3484], ["H", 0.8333, 0.5, 0.3484], ["H", 0.0, 0.8333, 0.3484], ["H", 0.0, 0.3333, 0.3484], ["Si", 0.9957, 0.5001, 0.9984], ["Si", 0.1668, 0.8363, 0.9988], ["Si", 0.9991, 0.0024, 0.0015], ["Si", 0.1651, 0.3363, 0.9996], ["Si", 0.3349, 0.6685, 0.9988], ["Si", 0.3326, 0.1688, 0.0012], ["Si", 0.4976, 0.5007, 0.0004], ["Si", 0.6695, 0.8349, 0.9999], ["Si", 0.5012, 0.0007, 0.0006], ["Si", 0.6621, 0.3317, 0.0003], ["Si", 0.8299, 0.665, 0.999], ["Si", 0.8323, 0.1675, 0.9999], ["C", 0.1659, 0.6679, 0.0121], ["C", 0.3334, 0.0016, 0.0139], ["C", 0.1659, 0.1685, 0.0142], ["C", 0.3325, 0.5014, 0.0138], ["C", 0.5017, 0.8338, 0.0136], ["C", 0.498, 0.3343, 0.0141], ["C", 0.6655, 0.6669, 0.0137], ["C", 0.833, 0.0014, 0.0143], ["C", 0.6665, 0.1685, 0.0141], ["C", 0.8301, 0.4998, 0.0136], ["C", 0.9975, 0.8329, 0.0131], ["C", 0.9985, 0.3353, 0.0134], ["Si", 0.1665, 0.6668, 0.0551], ["Si", 0.3332, 1.0, 0.056], ["Si", 0.1665, 0.167, 0.0562], ["Si", 0.3331, 0.5003, 0.0558], ["Si", 0.5004, 0.833, 0.0558], ["Si", 0.4996, 0.3333, 0.0563], ["Si", 0.6664, 0.6667, 0.056], ["Si", 0.8331, 0.0002, 0.0563], ["Si", 0.667, 0.1673, 0.0561], ["Si", 0.8328, 0.4999, 0.0558], ["Si", 0.9993, 0.8326, 0.0557], ["Si", 0.9997, 0.3339, 0.0556], ["C", 0.1667, 0.5, 0.07], ["C", 0.3333, 0.8333, 0.07], ["C", 0.1667, 1.0, 0.07], ["C", 0.3333, 0.3333, 0.07], ["C", 0.5, 0.6667, 0.07], ["C", 0.5, 0.1667, 0.07], ["C", 0.6667, 0.5, 0.07], ["C", 0.8333, 0.8333, 0.07], ["C", 0.6667, 1.0, 0.07], ["C", 0.8333, 0.3333, 0.07], ["C", 0.0, 0.6667, 0.07], ["C", 0.0, 0.1667, 0.07], ["Si", 0.1667, 0.5, 0.1122], ["Si", 0.3333, 0.8333, 0.1122], ["Si", 0.1667, 1.0, 0.1122], ["Si", 0.3333, 0.3333, 0.1122], ["Si", 0.5, 0.6667, 0.1122], ["Si", 0.5, 0.1667, 0.1122], ["Si", 0.6667, 0.5, 0.1122], ["Si", 0.8333, 0.8333, 0.1122], ["Si", 0.6667, 1.0, 0.1122], ["Si", 0.8333, 0.3333, 0.1122], ["Si", 0.0, 0.6667, 0.1122], ["Si", 0.0, 0.1667, 0.1122], ["C", 0.1667, 0.6667, 0.1263], ["C", 0.3333, 0.0, 0.1263], ["C", 0.1667, 0.1667, 0.1263], ["C", 0.3333, 0.5, 0.1263], ["C", 0.5, 0.8333, 0.1263], ["C", 0.5, 0.3333, 0.1263], ["C", 0.6667, 0.6667, 0.1263], ["C", 0.8333, 0.0, 0.1263], ["C", 0.6667, 0.1667, 0.1263], ["C", 0.8333, 0.5, 0.1263], ["C", 0.0, 0.8333, 0.1263], ["C", 0.0, 0.3333, 0.1263], ["Si", 0.1667, 0.6667, 0.1683], ["Si", 0.3333, 0.0, 0.1683], ["Si", 0.1667, 0.1667, 0.1683], ["Si", 0.3333, 0.5, 0.1683], ["Si", 0.5, 0.8333, 0.1683], ["Si", 0.5, 0.3333, 0.1683], ["Si", 0.6667, 0.6667, 0.1683], ["Si", 0.8333, 0.0, 0.1683], ["Si", 0.6667, 0.1667, 0.1683], ["Si", 0.8333, 0.5, 0.1683], ["Si", 0.0, 0.8333, 0.1683], ["Si", 0.0, 0.3333, 0.1683], ["C", 1.0, 0.5, 0.1822], ["C", 0.1667, 0.8333, 0.1822], ["C", 0.0, 0.0, 0.1822], ["C", 0.1667, 0.3333, 0.1822], ["C", 0.3333, 0.6667, 0.1822], ["C", 0.3333, 0.1667, 0.1822], ["C", 0.5, 0.5, 0.1822], ["C", 0.6667, 0.8333, 0.1822], ["C", 0.5, 1.0, 0.1822], ["C", 0.6667, 0.3333, 0.1822], ["C", 0.8333, 0.6667, 0.1822], ["C", 0.8333, 0.1667, 0.1822], ["Si", 1.0, 0.5, 0.2244], ["Si", 0.1667, 0.8333, 0.2244], ["Si", 0.0, 0.0, 0.2244], ["Si", 0.1667, 0.3333, 0.2244], ["Si", 0.3333, 0.6667, 0.2244], ["Si", 0.3333, 0.1667, 0.2244], ["Si", 0.5, 0.5, 0.2244], ["Si", 0.6667, 0.8333, 0.2244], ["Si", 0.5, 1.0, 0.2244], ["Si", 0.6667, 0.3333, 0.2244], ["Si", 0.8333, 0.6667, 0.2244], ["Si", 0.8333, 0.1667, 0.2244], ["C", 0.1667, 0.6667, 0.2385], ["C", 0.3333, 0.0, 0.2385], ["C", 0.1667, 0.1667, 0.2385], ["C", 0.3333, 0.5, 0.2385], ["C", 0.5, 0.8333, 0.2385], ["C", 0.5, 0.3333, 0.2385], ["C", 0.6667, 0.6667, 0.2385], ["C", 0.8333, 0.0, 0.2385], ["C", 0.6667, 0.1667, 0.2385], ["C", 0.8333, 0.5, 0.2385], ["C", 0.0, 0.8333, 0.2385], ["C", 0.0, 0.3333, 0.2385], ["H", 0.1667, 0.6667, 0.2623], ["H", 0.3333, 0.0, 0.2623], ["H", 0.1667, 0.1667, 0.2623], ["H", 0.3333, 0.5, 0.2623], ["H", 0.5, 0.8333, 0.2623], ["H", 0.5, 0.3333, 0.2623], ["H", 0.6667, 0.6667, 0.2623], ["H", 0.8333, 0.0, 0.2623], ["H", 0.6667, 0.1667, 0.2623], ["H", 0.8333, 0.5, 0.2623], ["H", 0.0, 0.8333, 0.2623], ["H", 0.0, 0.3333, 0.2623], ["O", 0.9782, 0.899, 0.857], ["O", 0.9827, 0.4789, 0.6477], ["Ga", 0.3155, 0.1925, 0.7836], ["O", 0.0702, 0.7173, 0.8857], ["O", 0.4758, 0.6374, 0.7534], ["Ga", 0.1153, 0.9359, 0.7486], ["Ga", 0.9546, 0.1299, 0.7766], ["O", 0.2142, 0.554, 0.9078], ["O", 0.8668, 0.8369, 0.6895], ["O", 0.167, 0.2136, 0.8604], ["Ga", 0.8528, 0.0257, 0.9425], ["O", 0.4677, 0.9115, 0.734], ["O", 0.7167, 0.2815, 0.8549], ["O", 0.0027, 0.2182, 0.9096], ["Ga", 0.3694, 0.0111, 0.7175], ["Ga", 0.3866, 0.7581, 0.7641], ["Ga", 0.7103, 0.4424, 0.8807], ["Ga", 0.0153, 0.7958, 0.679], ["O", 0.8247, 0.153, 0.9637], ["O", 0.311, 0.1788, 0.6464], ["O", 0.0849, 0.4771, 0.7014], ["O", 0.698, 0.8368, 0.9628], ["O", 0.2736, 0.3265, 0.8031], ["O", 0.6964, 0.0679, 0.9074], ["O", 0.4095, 0.9068, 0.7943], ["O", 0.3752, 0.0303, 0.8541], ["Ga", 0.5493, 0.0654, 0.929], ["O", 0.8489, 0.924, 0.9083], ["Ga", 0.6487, 0.6587, 0.9401], ["O", 0.2019, 0.6655, 0.7491], ["O", 0.7067, 0.5224, 0.7515], ["O", 0.6134, 0.4542, 0.7001], ["Ga", 0.4844, 0.3124, 0.6723], ["O", 0.3239, 0.4957, 0.8528], ["Ga", 0.6625, 0.1573, 0.6684], ["O", 0.0267, 0.0387, 0.6467], ["Si", 0.0915, 0.5056, 0.7372], ["O", 0.6482, 0.3298, 0.963], ["O", 0.6837, 0.83, 0.6465], ["Si", 0.9539, 0.4779, 0.6827], ["O", 0.1506, 0.394, 0.749], ["Ga", 0.6695, 0.0465, 0.7309], ["O", 0.4997, 0.1512, 0.6927], ["Ga", 0.5541, 0.5473, 0.7299], ["Ga", 0.4761, 0.3304, 0.9376], ["Ga", 0.1471, 0.3365, 0.8331], ["O", 0.203, 0.0165, 0.8066], ["O", 0.5174, 0.3574, 0.8629], ["O", 0.3908, 0.8906, 0.91], ["O", 0.6837, 0.9971, 0.6918], ["O", 0.0151, 0.4022, 0.8568], ["Ga", 0.5245, 0.2124, 0.842], ["O", 0.1685, 0.3243, 0.646], ["O", 0.8128, 0.6485, 0.9616], ["Ga", 0.0071, 0.8985, 0.8117], ["Ga", 0.4126, 0.6828, 0.8368], ["O", 0.4714, 0.1721, 0.9132], ["O", 0.3457, 0.665, 0.963], ["O", 0.8824, 0.9719, 0.8044], ["O", 0.3218, 0.0594, 0.7542], ["Ga", 0.8575, 0.2463, 0.8874], ["O", 0.1642, 0.3341, 0.9639], ["O", 0.7016, 0.1211, 0.8076], ["O", 0.2803, 0.7342, 0.8493], ["O", 0.8329, 0.6653, 0.6464], ["Ga", 0.0125, 0.0604, 0.8824], ["Ga", 0.8541, 0.3279, 0.821], ["Ga", 0.6779, 0.8958, 0.8888], ["Ga", 0.193, 0.2616, 0.7263], ["O", 0.8004, 0.3292, 0.6938], ["O", 0.5052, 0.4992, 0.9632], ["O", 0.1487, 0.8358, 0.6494], ["O", 0.4935, 0.2215, 0.802], ["O", 0.1668, 0.8553, 0.9626], ["O", 0.301, 0.2763, 0.692], ["Si", 0.9731, 0.741, 0.861], ["Ga", 0.332, 0.4745, 0.7747], ["O", 0.6023, 0.8343, 0.8485], ["O", 0.3444, 0.6279, 0.7987], ["O", 0.9751, 0.4957, 0.9623], ["O", 0.6518, 0.4966, 0.9179], ["O", 0.8251, 0.1515, 0.648], ["Si", 0.1698, 0.1957, 0.6653], ["Ga", 0.8155, 0.4778, 0.9428], ["O", 0.3634, 0.685, 0.6494], ["O", 0.8248, 0.0612, 0.7478], ["O", 0.1063, 0.1122, 0.757], ["O", 0.8491, 0.0848, 0.8621], ["Ga", 0.269, 0.8837, 0.8243], ["O", 0.526, 0.4913, 0.6475], ["Ga", 0.6907, 0.6571, 0.6712], ["O", 0.9789, 0.7912, 0.7729], ["Ga", 0.8651, 0.0063, 0.6767], ["O", 0.1611, 0.0207, 0.9061], ["O", 0.0573, 0.7584, 0.8284], ["O", 0.0037, 0.0116, 0.9637], ["Ga", 0.5442, 0.1007, 0.7825], ["O", 0.6318, 0.2979, 0.6464], ["O", 0.9926, 0.2748, 0.8057], ["Ga", 0.7199, 0.3843, 0.7265], ["Ga", 0.1631, 0.0089, 0.9467], ["O", 0.5046, 0.9931, 0.965], ["O", 0.1633, 0.9118, 0.7101], ["O", 0.8262, 0.3938, 0.9059], ["Ga", 0.3533, 0.3607, 0.8735], ["O", 0.3369, 0.3592, 0.9139], ["O", 0.329, 0.1743, 0.9636], ["O", 0.5207, 0.9852, 0.6479], ["O", 0.9284, 0.4686, 0.7479], ["Ga", 0.8786, 0.5829, 0.7732], ["Ga", 0.134, 0.5906, 0.8737], ["Ga", 0.5266, 0.8073, 0.6708], ["O", 0.55, 0.7292, 0.9118], ["Ga", 0.1727, 0.375, 0.9255], ["O", 0.8484, 0.4804, 0.8067], ["Ga", 0.3157, 0.0002, 0.8933], ["Ga", 0.7501, 0.9974, 0.8274], ["O", 0.8075, 0.6166, 0.8622], ["Ga", 0.3728, 0.7197, 0.9249], ["O", 0.5628, 0.678, 0.6961], ["O", 0.9413, 0.6129, 0.6949], ["O", 0.0466, 0.1537, 0.6938], ["O", 0.6415, 0.1963, 0.7472], ["O", 0.3792, 0.3559, 0.7492]]}, "definitions": "The barrier for holes is the channel's valence edge less the insulator's, and that for electrons is the insulator's conduction edge less the channel's. By our own rule, the glass's valence edge passes over one filled level for every 20 anions, which in oxides usually puts it 0.2 to 0.7 eV under the highest, and with nitrogen can put it further. Its conduction edge passes over up to as many empty levels that are spread over fewer than ten atoms.", "run_times": ["r²SCAN and HSE06 on the channel's crystal (8 atoms): 8 s on 16 vCPUs (Intel Xeon).", "melt, quench and vibrations of the glass with PET-MAD, 6 runs (125 atoms): 2,671 to 3,158 s each on 4 vCPUs (AMD EPYC).", "r²SCAN relaxation of the glass in the DFT code, 6 runs (125 atoms): 157 to 601 s each on 16 vCPUs (AMD EPYC, Intel Xeon).", "levels of the glass in the DFT code, once with HSE06 and twice with dielectric-dependent PBE0, 6 runs (125 atoms): 372 to 672 s each on 16 vCPUs (AMD EPYC).", "melt and quench of the insulator on the channel with PET-MAD, 10 runs (292 atoms): 791 to 5,777 s each on 16 vCPUs (AMD EPYC, Intel Xeon).", "r²SCAN relaxation of the stack in the DFT code, 10 runs (388 atoms): 163 to 509 s each on 16 vCPUs (AMD EPYC, Intel Xeon)."]}